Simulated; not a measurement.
{"formula": "C8H7BrN4", "space_group": "Pca2_1", "property": "effective masses", "method": {"name": "r²SCAN+rVV10 without spin–orbit coupling or phonons, as the bare bands' conductivity masses, averaged over each edge's carriers at 300 K", "program": "The DFT code and BoltzTraP2 26.3.1"}, "notes": ["A carrier's mass is the harmonic mean over directions.", "The distance to the next band is the least at one k-point, among the states within 0.1 eV of the edge.", "A density-of-states mass gives the effective density of states at 300 K, and can lie under the conductivity mass where a band isn't parabolic.", "Values are capped at 50 mₑ. A heavier mass is only rough, and the interpolation's noise can make it far too light.", "The remaining notes are on the crystal's structure and ground state.", "In a crystal of molecules, the gap in r²SCAN+rVV10 was typically 35 to 45% narrower than by G₀W₀ in our tests."], "caution": "Some of these results are doubtful; see the notes after them.", "structure": {"cell": {"a": 5.984, "b": 6.655, "c": 21.405}, "sites": [["C", "4a", -0.0028, 0.2485, 0], ["C", "4a", 0.0261, 0.1896, 0.1743], ["C", "4a", 0.0518, 0.8208, 0.6132], ["C", "4a", 0.0824, 0.2426, 0.0636], ["C", "4a", 0.1072, 0.7994, 0.8807], ["C", "4a", 0.1221, 0.3222, 0.6363], ["C", "4a", 0.2011, 0.311, 0.5756], ["C", "4a", 0.2399, 0.2632, 0.1851], ["H", "4a", 0.0444, 0.6221, 0.1457], ["H", "4a", 0.0458, 0.2426, 0.4049], ["H", "4a", 0.0793, 0.8571, 0.7128], ["H", "4a", 0.0944, 0.3552, 0.5371], ["H", "4a", 0.1314, 0.7046, 0.8399], ["H", "4a", 0.1031, 0.9572, 0.8668], ["H", "4a", 0.2188, 0.8762, 0.604], ["N", "4a", -0.0168, 0.3155, 0.9027], ["N", "4a", 0.1145, 0.3257, 0.9515], ["N", "4a", 0.2056, 0.7652, 0.4222], ["N", "4a", 0.2069, 0.8098, 0.4823], ["Br", "4a", 0.1506, 0.2861, 0.7681]], "relaxed_in": "r²SCAN+rVV10", "starting_structure": "a measured one from the Crystallography Open Database"}, "values": {"electron_mass_mₑ": 6.2, "electron_masses_by_direction_mₑ": {"along b": 3.6, "along a": 7.0, "along c": 16}, "electron_density_of_states_mass_mₑ": 4.8, "effective_density_of_conduction_states_at_300_K_per_cm3": 2.7e+20, "conduction_bottom_at": "Γ", "distance_to_the_next_conduction_band_eV": 0.0, "hole_mass_mₑ": 7.7, "hole_masses_by_direction_mₑ": {"along c": 3.0, "along b": 22, "along a": "over 50"}, "hole_density_of_states_mass_mₑ": 11, "effective_density_of_valence_states_at_300_K_per_cm3": 9.3e+20, "valence_top_at": "Γ", "distance_to_the_next_valence_band_eV": 0.0}, "ground_state": {"method": "r²SCAN+rVV10", "program": "dft", "energy_above_hull_meV_per_atom": 332, "magnetic_order": "none"}, "notes_on_the_results": {"notes": ["Holes, whose edge lies at Γ: 3.03 mₑ along c, 22.5 along b and 77 along a, with a harmonic mean of 7.74. Their density-of-states mass, with all bands and valleys, is 11.1 mₑ. At the edge's own wavevector, the next band lies 0.03 eV lower. Among the states within 0.1 eV of the edge, that vertical distance falls to zero.", "A check of the slopes at some points suggests that the interpolation makes the holes about 12% too heavy.", "The remaining notes are on the crystal's structure and ground state.", "Its volume ends 7% smaller than in the measured structure from which it began. The calculation leaves out thermal and zero-point expansion."], "on_the_method": {"known_error": "We have no test on crystals of molecules or on bands as narrow as its electrons' and holes', whose masses depend strongly on the functional, and whose real carriers often hop as small polarons."}}, "run_times": {"this_property": ["r²SCAN+rVV10 single point with band energies, 6 runs (80 atoms, 12 k-points): from 17 s (bands at 1 k-point) to 4.7 min (bands at 320 k-points) on 16 vCPUs (Intel Xeon), summing to 14 min.", "BoltzTraP2, band interpolation and Boltzmann transport (80 atoms, 14 bands, 232 irreducible k-points): 3 s on 4 vCPUs (AMD EPYC).", "Together these used 3.8 vCPU-hours."]}}